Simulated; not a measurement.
{"formula": "ZrTaNb2", "space_group": "Fm-3m", "property": "orbital make-up of the electronic states", "method": {"name": "r²SCAN, with Löwdin's projections of the states", "program": "our DFT code", "known_error": "In our tests on 61 crystals, our DFT code and VASP agreed within 0.05 eV on a centre and 1 point on a share nine times in ten, but another choice of orbitals often changes a share by 10 to 60% of itself, and typically moves a centre by 0.1 eV, or by 0.3 for an early metal's d and 0.7 for a metal's p."}, "notes": ["Our DFT code projects the states on free atoms' orbitals, made orthogonal by Löwdin's method, and our own script averages over energy, so counts and shares are approximate.", "A shell's centre is the mean energy of the middle 80% of its filled states, over all its element's atoms, and its marks are the means around their 10% and 90% points. Its count includes its share of the bonds, so a formally empty shell has one too.", "Energies are from the Fermi level, and states are counted down to −17 eV. A shell may have gaps between its marks, so its centre is a mean and needn't be a level. Weight in a distant band can pull a mark far out, and the centre too.", "Densities of states are of both spins, and are converged to about 5%, except beside narrow peaks and in dips. Those at the Fermi level are averaged over about 0.1 eV, so beside a steep edge they take in its tail.", "The rest of the states lies in shells that aren't named, such as most elements' outer s, or in no orbital, as between the atoms. Most metals' empty p shells aren't projected on, so their neighbours' counts and shares take in part of that weight.", "These states are calculated without spin–orbit coupling, which would split Ta 5d."], "structure": {"cell": {"a": 6.728}, "sites": [["Zr", "4a", 0, 0, 0], ["Ta", "4b", 0.5, 0.5, 0.5], ["Nb", "8c", 0.25, 0.25, 0.25]], "relaxed_in": "r²SCAN", "starting_structure": "a calculated one from the Alexandria database"}, "values": {"filled_shells": {"Zr 4d": {"electrons_per_atom": 3.1, "centre_eV": -1.6, "lower_mark_eV": -3.4, "upper_mark_eV": -0.2}, "Ta 5d": {"electrons_per_atom": 3.9, "centre_eV": -1.52, "lower_mark_eV": -3.0, "upper_mark_eV": -0.3}, "Nb 4d": {"electrons_per_atom": 4.3, "centre_eV": -1.54, "lower_mark_eV": -3.2, "upper_mark_eV": -0.3}}, "states_at_the_fermi_level_per_eV_per_atom": 1.68, "mean_states_per_eV_per_atom_in_ranges_from_the_fermi_level": {"−1.5 to 0 eV": 1.61, "−0.3 to 0 eV": 1.68, "0 to 0.3 eV": 1.49, "0 to 1.5 eV": 0.77}, "shares_at_the_fermi_level_percent": {"Nb 4d": 48, "Zr 4d": 21, "Ta 5d": 17, "the rest": 14}, "states_at_the_fermi_level_per_eV_per_atom_of_its_element": {"Zr 4d": 1.42, "Ta 5d": 1.15, "Nb 4d": 1.61}}, "ground_state": {"method": "r²SCAN", "program": "our DFT code", "energy_above_hull_meV_per_atom": 96, "magnetic_order": "none"}, "notes_on_the_results": {"notes": ["Within 1.5 eV of the Fermi level the density of states, per eV and atom and averaged over about 0.1 eV, is highest (2.35) at −1.25 eV. It stays above half of that from −1.48 to −0.93 eV. Within 1.5 eV of the Fermi level it is lowest (0.29) at +1.25 eV."]}, "run_times": {"this_property": ["Our DFT code, r²SCAN single point with density of states (4 atoms, 9×9×9 k-mesh, 17×17×17 k-mesh for the density of states): 24 s on 4 vCPUs (Intel Xeon)."]}}